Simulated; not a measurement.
{"formula": "SrAu4Bi", "space_group": "F-43m", "property": "relaxed structure and formation energy", "method": {"name": "r²SCAN", "program": "dft", "known_error": "On alloys and other crystals with few anions or none in our tests, it missed measured formation enthalpies by 0.05 eV per atom and volumes by 1.5% on average. Its competing phases and elements may have used one too. Put on one zero, their energies agreed within 0.13 meV per atom in nine of ten, but about one magnetic run in fifty ended in another state."}, "notes": ["A learned potential took the relaxation's first steps, and DFT finished it. No distortion of lower symmetry was looked for, except any that an order of spins or orbitals brings, so the crystal may be unstable against one.", "The values with spin–orbit coupling rest on a further run, with no atom moved. All the others leave it out.", "The hull is built from a list of measured and predicted phases of these elements, in the same method. Most of those were relaxed by a learned potential and then loosely by DFT, which in a few left the potential's cell as it was.", "In our tests the cohesive energies of 22 transition metals missed by 0.4 eV per atom on average, and a compound carries its elements' errors in proportion.", "Without spin–orbit coupling, which lowers free atoms of Tl, Pb, Bi and Po, the cohesive energy is too high.", "The states at the Fermi level are averaged over about 0.1 eV.", "The formation energy is relative to fcc Sr (ferromagnetic in r²SCAN, unlike the real metal; the moments lower that metal by about 8 meV per Sr atom), fcc Au and rhombohedral Bi.", "Our list of phases has no other structure of this formula, so none was compared."], "structure": {"cell": {"a": 8.089}, "sites": [["Sr", "4a", 0, 0, 0], ["Au", "16e", 0.6253, 0.6253, 0.6253], ["Bi", "4c", 0.25, 0.25, 0.25]], "relaxed_in": "r²SCAN", "before_relaxation": {"source": "a calculated one, made by putting other elements into a structure from the Materials Project or the Crystallography Open Database and relaxing it with the learned potential PET-OMat", "space_group": "F-43m", "cell": {"a": 8.15}, "sites": [["Sr", "4a", 0, 0, 0], ["Au", "16e", 0.6251, 0.6251, 0.6251], ["Bi", "4c", 0.25, 0.25, 0.25]]}}, "values": {"formation_energy_eV_per_atom": -0.439, "energy_above_hull_meV_per_atom": 28, "cohesive_energy_eV_per_atom": 3.4, "band_gap_eV": 0.0, "states_at_fermi_level_per_eV_per_atom": 0.35, "unenhanced_sommerfeld_coefficient_mJ_per_K2_per_mol_of_atoms": 0.81, "density_g_per_cm3": 13.61, "volume_Å3_per_atom": 22.06, "magnetic_order": "none", "formation_energy_with_spin_orbit_eV_per_atom": -0.438, "band_gap_with_spin_orbit_eV": 0.0, "states_at_fermi_level_with_spin_orbit_per_eV_per_atom": 0.48, "dimensions_of_bonding": 3, "is_polar": false, "nearest_neighbours_Å": {"Au–Au": 2.85, "Au–Bi": 3.35, "Sr–Au": 3.35}, "neighbours": {"Sr": "12 Au at 3.35 Å and 4 Bi at 3.50 Å", "Au": "6 Au (3 at 2.85 and 3 at 2.87 Å), 3 Sr at 3.35 Å and 3 Bi at 3.35 Å [icosahedron]", "Bi": "12 Au at 3.35 Å and 4 Sr at 3.50 Å"}, "lowest_mixture_of_other_formulas": [{"formula": "SrAu5", "space_group": "P6/mmm", "share_of_atoms": 0.75, "formation_energy_eV_per_atom": -0.482, "structure_is_from": "the Materials Project"}, {"formula": "SrAuBi", "space_group": "P6_3/mmc", "share_of_atoms": 0.125, "formation_energy_eV_per_atom": -0.846}, {"formula": "Bi", "share_of_atoms": 0.125}], "energy_above_that_mixture_meV_per_atom": 28}, "notes_on_the_results": {"notes": ["The relaxed crystal is itself among the listed phases, one built by analogy with a form of CaAu₄Bi.", "No lower state came from starting with parallel or opposed spins."]}, "run_times": {"relaxation_and_ground_state": ["The learned potential PET-MAD, first guess at the structure, which DFT may not use (6 atoms): 8 s on 4 vCPUs (AMD EPYC).", "r²SCAN single point, 8 runs: from 8 s (6 atoms, 6×6×6 k-mesh, light settings) to 29 s (12 atoms, 108 k-points, spin-polarised, light settings) on 4 vCPUs (AMD EPYC), summing to 1.9 min.", "r²SCAN relaxation (6 atoms, 7×7×7 k-mesh, 4 steps): 11 s on 4 vCPUs (AMD EPYC).", "r²SCAN single point with band energies (6 atoms, 7×7×7 k-mesh, bands at 72 k-points): 18 s on 4 vCPUs (AMD EPYC).", "r²SCAN single point with density of states (6 atoms, 5×5×5 k-mesh, 10×10×10 k-mesh for the density of states): 15 s on 4 vCPUs (AMD EPYC).", "r²SCAN+SOC single point with density of states (6 atoms, 5×5×5 k-mesh, 10×10×10 k-mesh for the density of states): 14 s on 16 vCPUs (AMD EPYC).", "Together these used 15 vCPU-minutes."]}}